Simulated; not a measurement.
{"formula": "RbLaNb2O7", "space_group": "Imma", "property": "surface energy and band edges", "of": {"face": "(1 4 1)", "termination": "O, with O at 0.20 Å and 2 O at 0.48 Å beneath it as cut"}, "method": {"name": "r²SCAN on a slab", "program": "dft"}, "notes": ["The slab is bare and stoichiometric. A learned potential (PET-OMat) chose its cut and starting positions, from which r²SCAN relaxed it, with its middle held.", "The remaining notes are on the crystal's structure and ground state.", "The gap in r²SCAN is typically 20 to 30% too narrow, by our tests."], "caution": "Some of these results are doubtful; see the notes after them.", "structure": {"cell": {"a": 5.481, "b": 22.207, "c": 5.519}, "sites": [["Rb", "4a", 0, 0, 0], ["La", "4e", 0, 0.25, 0.013], ["Nb", "8h", 0, 0.1468, 0.5045], ["O", "4e", 0, 0.25, 0.4395], ["O", "8g", 0.25, 0.1559, 0.25], ["O", "8g", 0.25, 0.6748, 0.25], ["O", "8h", 0, 0.068, 0.5495]], "relaxed_in": "r²SCAN", "starting_structure": "a calculated one from the Materials Project", "slab": {"atoms": 132, "thickness_A": 19.1, "surface_cell": {"a": 7.78, "b": 14.09, "gamma": 74.2}}}, "values": {"surface_energy_J_per_m2": null, "ionisation_energy_eV": null, "electron_affinity_eV": null}, "ground_state": {"method": "r²SCAN", "program": "dft", "energy_above_hull_meV_per_atom": 11, "magnetic_order": "none"}, "notes_on_the_results": {"notes": ["More than 3.5 Å below the face, neighbouring atoms move 0.5 Å against each other as the slab relaxes, so it may no longer be a piece of this crystal. So its figures are unreliable, and none is given as a value.", "The cut breaks 7.6 Rb–O (2.91 to 3.39 Å), 5.7 La–O (2.60 to 2.82 Å) and 5.7 Nb–O (1.97 to 2.32 Å) bonds per nm², for the two new faces together."], "on_the_method": {"known_error": "None applies, since it gives no value."}}, "run_times": {"this_property": ["The learned potential PET-OMat, first guess at the structure, which DFT may not use (22 atoms): 19 s on 4 vCPUs (AMD EPYC).", "The learned potential PET-OMat, screening and relaxations of candidate slabs, 3 runs: from 2.9 min (at most 128 atoms, 1 face) to 14 min (at most 128 atoms, 13 faces) on 16 vCPUs (AMD EPYC), summing to 21 min.", "r²SCAN relaxation in a fixed cell (22 atoms, 9 k-points, cell with vacuum, 5 steps): 31 s on 4 vCPUs (AMD EPYC).", "r²SCAN relaxation in a fixed cell, 3 runs (cell with vacuum): from 21 s (44 atoms, 9 k-points, 5 steps) to 2.2 min (132 atoms, 6 k-points, 9 steps) on 16 vCPUs (AMD EPYC), summing to 4.3 min.", "r²SCAN single point, 4 runs (22 atoms): from 19 s (9 k-points, cell with vacuum) to 28 s (16 k-points, cell with vacuum) on 4 vCPUs (AMD EPYC), summing to 92 s.", "r²SCAN single point, 3 runs (cell with vacuum): from 22 s (44 atoms, 16 k-points) to 86 s (132 atoms, 6 k-points) on 16 vCPUs (AMD EPYC), summing to 2.6 min.", "r²SCAN single point with band energies, 2 runs (cell with vacuum): 58 s (44 atoms, 16 k-points, bands at 28 k-points) and 3.2 min (132 atoms, 6 k-points, bands at 17 k-points) on 16 vCPUs (AMD EPYC).", "r²SCAN single point with band energies (22 atoms, 25 k-points, bands at 1 k-point): 11 s on 4 vCPUs (AMD EPYC).", "HSE06 single point with band energies (22 atoms, 25 k-points, bands at 3 k-points): 25 s on 16 vCPUs (AMD EPYC).", "HSE06 single point (22 atoms, 9 k-points, cell with vacuum): 25 s on 16 vCPUs (AMD EPYC).", "Together these used 8.9 vCPU-hours.", "These runs were for 2 cuts of its faces together."]}}